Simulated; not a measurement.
{"title": "Selective deposition: binding and first reactions of HfCp(OMe)₃ [(cyclopentadienyl)trimethoxohafnium] on bare Co(0001)", "notation": "A star marks what is bound to the surface. Cp is cyclopentadienyl and OMe is methoxo.", "series": [{"series": "Selective deposition: HfCp(OMe)₃ [(cyclopentadienyl)trimethoxohafnium] on each surface", "what_changes": "the surface"}, {"series": "Selective deposition: each precursor on bare Co(0001)", "what_changes": "the precursor"}], "method": {"slab": "The slab was cut from the bulk crystal, with 4 atomic layers. The lowest 2 are held at the bulk's places. For this record DFT relaxed all but the 32 held atoms of the slab's 64 (Co₆₄), in a periodic cell of 9.85 by 9.85 Å at 120° (0.84 nm²) that is 27.5 Å high.", "dft": "Plane-wave PAW DFT in our DFT code, with a cutoff of 540 eV (around which the plane waves fade out), a 3×3 mesh of k-points shifted from Γ by 0.5 and 0.5 of a step, Gaussian smearing of 0.2 eV and a dipole correction. Each gas is one molecule in a box, at the same cutoff. Structures were converged on r²SCAN+rVV10's own forces, to 0.03 eV/Å unless a doubt says otherwise, by our optimiser, in which a learned potential only chooses the next point. Each energy is then a single point with a search for lower electronic states, magnetic ones included. That search keeps the slab's magnetic order.", "search_for_poses": "Poses of the whole molecule were proposed by the learned potential PET-MAD-S 1.6.0, the learned potential PET-OMat-S 1.0.0 and another learned potential, from 320 starts and by brief heating. DFT relaxed 7 of the lowest. The bound state is the lowest that stayed whole, of those and of the reactions' own starts, and a lower one may exist.", "search_for_reactions": "The sorts of reaction were chosen by rule, from the molecule's groups and the face's sites. Each was searched with the potential PET-MAD (PET-MAD-S 1.6, learned from r²SCAN without spin), with D3(BJ) added, from many docked starts at a few sites of each kind and from the lowest poses, by climbing from half-made bonds and by driving them. DFT followed the likeliest paths of the likeliest sorts, going by their tops and by how firmly their products are held. A product is its own path's, and a lower one may lie at another site. A saddle has a negative curvature in DFT, and was followed down on both sides. No barrier was searched for between the gas, the bound state and a path's own start. A lower path, or another reaction altogether, may exist.", "warnings": "The optimiser's points go through the program's interface for dynamics, which can warn of a trajectory's energy whenever the search jumps to an unrelated structure. A real change of electronic state at a given structure shows against its single point, and is then listed as a doubt.", "states": "All of these are r²SCAN+rVV10's, unless a key names another method. An atom's number is its place in the cell, and a bonded neighbour is any atom within about 1.3 times the sum of the covalent radii, which at a saddle can be a mere contact. Energies count from the surface before the step, with any arriving gas far away. An imaginary wavenumber is from DFT's curvature along a direction that the optimiser's model gave, so its size is a lower limit. Atoms' moments are Hirshfeld's. Where a molecule has no bound empty level, its LUMO is a state of its box. A d band's centre is taken from 10 eV below the Fermi level to 5 eV above. The dipole is the whole cell's, and is positive where its positive end is on top. Lists of vibrations hold the other atoms still, and so can give a smaller imaginary one. Positions are those of the molecule and the atoms that hold it, with the vacuum along +z."}, "known_errors": ["This method's transition states missed our check against measurements: r²SCAN+rVV10 put 18 of 19, mostly of small molecules on silicon and metals, lower against the gas than experiments do, and was off by 0.38 eV on average (76% of their mean size, or 3.7 decades in a rate at 250 °C), and rev-vdW-DF2 by 0.30 eV (59%). A second check judged r²SCAN+rVV10's mean errors by pass marks that we fixed beforehand. Its measurements are mostly of small molecules, and its desorptions mostly of weakly bound ones, near 200 K. The 55 free-energy barriers to desorption from metals were 22% off, mostly too high, which passes, but is no better than guessing one value for all (rev-vdW-DF2 was 30% off, mostly too low, and misses). Without Au and Ag r²SCAN+rVV10's error is 32%, which would miss. The 31 on bare oxides and graphite were 18% off, which passes (rev-vdW-DF2 was 29% off, and misses). The 20 prefactors of desorption were 1.5 decades off, mostly too high, which only just passes, but is no better than guessing one value for all. The 16 free-energy barriers to a first reaction on metals were 26% off, mostly too low, which misses (rev-vdW-DF2 was 26% off, mostly too low, and misses). The 14 free-energy barriers to a layer's decomposition on metals were 51% off, mostly too high, which misses, and is no better than guessing one value for all (rev-vdW-DF2 was 50% off, and misses). The worst was four times too high, in a perfect layer that left its fragments no free site, and 3 more layers gave no value. The 10 chances that a precursor reacts at a collision were 4.2 decades off, too high in 8, which misses, and is no better than guessing one value for all (rev-vdW-DF2 was 4.0 decades off, too high in 8, and misses). About half of those references are our estimates from the dose that saturates a face, whereas the calculation is for its best site. The 12 chances that H₂ or CH₄ reacts at a collision with a metal were 1.6 decades off, too high in 12, which passes (rev-vdW-DF2 was 1.0 decades off, too high in 10, and passes). The 43 full layers' densities were 27% off, which misses. On metals the outcome was right for 42 of 43 molecules that react on heating, and 18 of 27 that leave whole, which misses. Another 5 of its slowest cases hadn't ended. No rate was checked for a precursor of Mo, Ru or Hf, on a native oxide, or for any precursor on a layer.", "In r²SCAN+rVV10, 39 bound states moved by 0.02 eV on average (1% of the binding), and by 0.2 eV at most. The tops of 34 fastest reactions moved by 0.11 eV (11% of the barrier): four were lower by 0.1 to 0.5 eV, and three were higher, the worst by 0.8 and 1.2 eV. Once a slower reaction's top fell by 0.5 eV, which made it the fastest. Both searches share their potentials and their rules for sites, so they can miss the same path.", "Four cases with cobalt's spin, three of them on its oxide, were repeated in VASP as r²SCAN+rVV10 single points. Of their 14 energies, 12 agree within 0.03 eV (by 1% of their mean size, on average). The other two are 0.4 and 1.1 eV higher in VASP (32% and 24%), which kept another spin in the first, and probably another electronic state in the second. Two repeats on the metal didn't finish.", "Outside the rates, energies are electronic ones, extrapolated to no smearing, with no zero-point, thermal or entropy terms and no spin–orbit coupling. They hold for this slab and coverage, and the slab's size wasn't varied for this case.", "The face is one ideal slab, without steps, defects or impurities other than any that its description names, and it carries one such molecule in each cell.", "These are calculated steps on ideal slabs, and no forecast of whether or where a film grows, even where the methods agree. A rule that we built on such steps called 22 of 50 published cases of selective deposition rightly (44%), where always saying “no selectivity” gets 25."], "doubts": ["Some of these results are doubtful; see the notes after them."], "binding": {"value": {"quantity": "adsorption energy, which is negative where it binds. With its sign turned it's the barrier to desorption, if none lies in the way of adsorption", "eV": {"r²SCAN+rVV10": -2.08, "optB88-vdW": -1.73, "rev-vdW-DF2": -1.53, "RPBE": 0.82}}, "relaxed_poses_above_the_lowest_in_r²SCAN+rVV10_eV": "0.00, 0.03, 0.06, 0.46, 0.64, 0.88, 0.98. These are the relaxations' own energies, before any search for a lower magnetic state.", "held_by": "4 bonds between its Hf and the face's Co and 3 bonds between its O and the face's Co", "shortest_distances_Å": {"its Hf to the face's Co": 2.64, "its O to the face's Co": 1.98}, "its_most_stretched_bond": "Hf–O, by 16%", "states": {"the surface alone": {"bonded_neighbours_Å": {"Co60": "9 Co at 2.39 to 2.46", "Co61": "9 Co at 2.39 to 2.46"}, "bader_charges_e": {"Co60": -0.02, "Co61": -0.02}, "moments_muB": {"cell": 114.57, "Co60": 1.8, "Co61": 1.8}, "work_function_eV": 5.11, "d_band_centres_from_the_fermi_level_eV": {"Co60": -1.72, "Co61": -1.72}, "cell's_moment_by_method_muB": {"r²SCAN+rVV10": 114.6, "rev-vdW-DF2": 106.6, "optB88-vdW": 106.2, "RPBE": 107.5}, "dipole_e_Å": 0.02}, "the free molecule": {"bonded_neighbours_Å": {"Hf65": "O87 1.92, O82 1.92, O77 1.93, C69 2.51, C68 2.52, C70 2.52, C67 2.52, C66 2.52", "O77": "C76 1.39, Hf65 1.93"}, "bader_charges_e": {"Hf65": 2.53, "O77": -1.25}, "homo_lumo_gap_eV": {"r²SCAN+rVV10": 5.6}}, "the bound molecule": {"bonded_neighbours_Å": {"Co60": "O77 1.98, 9 Co at 2.44 to 2.56, Hf65 3.22", "Co61": "9 Co at 2.31 to 2.49, Hf65 2.64", "Hf65": "O82 1.91, O77 2.10, O87 2.23, C70 2.51, C69 2.51, C66 2.55, C68 2.56, C67 2.58, Co61 2.64, Co60 3.22, Co62 3.26, Co57 3.29", "O77": "C76 1.41, Co60 1.98, Hf65 2.10"}, "bader_charges_e": {"Co60": 0.24, "Co61": -0.4, "Hf65": 2.36, "O77": -1.22, "sum over the atoms from the gas": -0.2}, "moments_muB": {"cell": 114.98, "Co60": 1.85, "Co61": 1.57, "Hf65": -0.13, "O77": 0.03}, "work_function_eV": 3.67, "dipole_e_Å": 0.7}}, "vibrations": {"method": "r²SCAN+rVV10, harmonic, with imaginary wavenumbers written as negative", "moving_atoms": "C8H14HfO3", "zero_point_energy_less_the_reactants_eV": 0.03, "wavenumbers_per_cm": [3229, 3219, 3208, 3197, 3171, 3071, 3032, 3029, 3022, 3008, 3006, 2943, 2940, 2910, 1481, 1475, 1473, 1467, 1467, 1464, 1464, 1461, 1450, 1449, 1441, 1390, 1384, 1282, 1180, 1175, 1169, 1166, 1164, 1157, 1153, 1147, 1083, 1079, 1048, 1034, 1034, 994, 913, 904, 861, 858, 815, 813, 799, 627, 620, 467, 436, 390, 319, 312, 276, 271, 253, 246, 233, 212, 195, 183, 173, 159, 143, 135, 112, 96, 83, 75, 65, 55, 53, 46, 39, 31]}, "positions_Å": "Co50 4.91 11.35 12.19; Co60 2.48 7.14 12.22; Co61 3.71 9.21 11.87; Co62 2.46 11.35 12.14; Hf65 3.35 9.25 14.48; C66 4.80 7.76 15.95; C67 5.72 8.58 15.26; C68 5.51 9.91 15.68; C69 4.47 9.92 16.63; C70 4.02 8.58 16.80; H71 4.68 6.69 15.82; H72 6.46 8.24 14.55; H73 6.05 10.77 15.30; H74 4.07 10.78 17.14; H75 3.23 8.26 17.45; C76 1.61 6.67 15.02; O77 2.53 7.35 14.19; H78 1.91 6.77 16.07; H79 1.58 5.61 14.75; H80 0.60 7.09 14.90; C81 0.48 10.47 15.54; O82 1.65 9.83 15.13; H83 0.28 11.35 14.93; H84 -0.38 9.79 15.44; H85 0.56 10.78 16.59; C86 3.56 12.46 14.78; O87 3.63 11.37 13.85; H88 2.71 12.31 15.45; H89 3.42 13.41 14.24; H90 4.49 12.52 15.35"}, "reactions": [{"sort": "scission of one of its C–H bonds", "equation": "HfCp(OMe)₃ → C₈H₁₃HfO₃* + H*, by C–H scission", "reacting_bonds": {"where_the_path's_search_began": "at a C bonded to two C, one H and one Hf, over one Co atom", "bonds_to_break": ["C67–H72"], "pairs_that_the_search_drew_together": ["H72–Co49", "C67–Co49"]}, "outcome": "One saddle was found on the path. The product has a lower form, which a learned potential found and DFT relaxed, and the way to it wasn't calculated. The reaction energy is that form's.", "doubts": ["Some of these results are doubtful; see the notes after them."], "values": [{"quantity": "barrier, from the bound molecule to the highest saddle", "eV": {"r²SCAN+rVV10": 0.75, "optB88-vdW": 0.72, "rev-vdW-DF2": 0.61, "RPBE": 0.89}, "agreement": "The slab's 3 methods with dispersion span 0.14 eV, or 19% of r²SCAN+rVV10's value."}, {"quantity": "energy of the highest saddle, from the reactants apart", "eV": {"r²SCAN+rVV10": -1.32, "optB88-vdW": -1.02, "rev-vdW-DF2": -0.91, "RPBE": 1.72}}, {"quantity": "reaction energy with all the products on the surface, from the reactants apart", "eV": {"r²SCAN+rVV10": -2.12, "optB88-vdW": -1.74, "rev-vdW-DF2": -1.67, "RPBE": 0.77}}], "states": [{"state": "the path's start", "is": "a minimum", "energy_eV": -2.07, "lengths_Å": {"C67–H72": 1.08, "H72–Co49": 2.72, "C67–Co49": 3.34}, "bonded_neighbours_Å": {"Co49": "9 Co at 2.39 to 2.48", "C67": "H72 1.08, C66 1.41, C68 1.41, Hf65 2.59", "H72": "C67 1.08"}, "bader_charges_e": {"Co49": -0.02, "C67": -0.17, "H72": 0.06, "sum over the atoms from the gas": -0.2}, "moments_muB": {"cell": 115.0, "Co49": 1.82, "C67": -0.01, "H72": -0.01}, "work_function_eV": 3.67, "dipole_e_Å": 0.69, "other_bonds_since_the_reactants": "Co50–O87, Co57–Hf65, Co60–Hf65, Co60–O77, Co61–Hf65, Co62–Hf65 and Co62–O87 formed"}, {"state": "the saddle", "is": "a saddle", "energy_eV": -1.32, "lengths_Å": {"C67–H72": 1.6, "H72–Co49": 1.6, "C67–Co49": 1.99}, "imaginary_wavenumber_per_cm": 829, "bonded_neighbours_Å": {"Co49": "H72 1.60, C67 1.99, 9 Co at 2.45 to 2.58", "C67": "C66 1.43, C68 1.43, Co49 1.99, Hf65 2.49", "H72": "Co49 1.60"}, "bader_charges_e": {"Co49": 0.11, "C67": -0.34, "H72": -0.12, "sum over the atoms from the gas": -0.59}, "moments_muB": {"cell": 114.72, "Co49": 1.33, "C67": -0.04, "H72": -0.02}, "work_function_eV": 3.69, "dipole_e_Å": 0.69, "other_bonds_since_the_reactants": "Co50–O87, Co60–Hf65, Co60–O77, Co61–Hf65, Co62–Hf65 and Co62–O87 formed"}, {"state": "the path's end", "is": "a minimum", "energy_eV": -1.49, "lengths_Å": {"C67–H72": 2.27, "H72–Co49": 1.7, "C67–Co49": 1.96}, "bonded_neighbours_Å": {"Co49": "H72 1.70, C67 1.96, 9 Co at 2.46 to 2.67", "C67": "C66 1.43, C68 1.43, Co49 1.96, Hf65 2.45", "H72": "Co53 1.68, Co49 1.70, Co52 1.72"}, "bader_charges_e": {"Co49": 0.21, "C67": -0.36, "H72": -0.3, "sum over the atoms from the gas": -0.85}, "moments_muB": {"cell": 114.98, "Co49": 1.46, "C67": -0.02, "H72": -0.02}, "work_function_eV": 3.73, "dipole_e_Å": 0.67, "other_bonds_since_the_reactants": "Co50–O87, Co52–H72, Co53–H72, Co57–Hf65, Co60–Hf65, Co60–O77, Co61–Hf65, Co62–Hf65 and 1 more formed"}, {"state": "the settled product", "bonded_neighbours_Å": {"Co49": "H72 1.73, C67 2.12, 9 Co at 2.39 to 2.54", "C67": "C66 1.45, C68 1.45, Co61 2.08, Co49 2.12, Hf65 2.44", "H72": "Co53 1.72, Co52 1.73, Co49 1.73"}, "bader_charges_e": {"Co49": 0.21, "C67": -0.5, "H72": -0.35}, "moments_muB": {"cell": 114.84, "Co49": 1.68, "C67": -0.01, "H72": -0.01}, "work_function_eV": 3.19, "dipole_e_Å": 0.92}], "vibrations_at_its_top": {"method": "r²SCAN+rVV10, harmonic, with imaginary wavenumbers written as negative", "moving_atoms": "C8H14HfO3", "zero_point_energy_less_the_reactants_eV": -0.17, "wavenumbers_per_cm": [3215, 3201, 3188, 3130, 3088, 3049, 3030, 3028, 3015, 3007, 2945, 2943, 2922, 1484, 1482, 1476, 1473, 1470, 1467, 1465, 1454, 1452, 1436, 1436, 1418, 1359, 1311, 1204, 1179, 1176, 1170, 1167, 1159, 1153, 1148, 1137, 1076, 1050, 1043, 1033, 994, 898, 869, 859, 856, 807, 794, 652, 607, 489, 470, 431, 395, 327, 320, 317, 285, 266, 261, 240, 204, 200, 191, 180, 172, 159, 142, 117, 112, 93, 86, 74, 64, 55, 42, 41, 36, -827]}, "positions_Å": {"the saddle": "Co49 1.19 0.67 12.23; Co50 -0.02 2.82 12.12; Co60 -2.44 -1.38 12.28; Co62 -2.47 2.81 12.15; Hf65 -1.36 0.76 14.43; C66 0.58 -0.77 14.86; C67 1.09 0.39 14.19; C68 0.97 1.47 15.13; C69 0.34 1.00 16.30; C70 0.09 -0.39 16.13; H71 0.52 -1.76 14.44; H72 2.34 0.18 13.22; H73 1.26 2.49 14.92; H74 0.07 1.59 17.17; H75 -0.38 -1.04 16.85; C76 -3.36 -1.63 15.09; O77 -2.38 -1.08 14.23; H78 -3.15 -1.33 16.12; H79 -3.35 -2.72 15.00; H80 -4.36 -1.26 14.81; C81 -4.04 1.89 15.89; O82 -2.80 1.34 15.56; H83 -4.35 2.64 15.15; H84 -4.82 1.11 15.91; H85 -4.00 2.36 16.88; C86 -1.33 3.93 14.78; O87 -1.25 2.87 13.82; H88 -2.31 3.95 15.24; H89 -1.15 4.90 14.28; H90 -0.56 3.80 15.54", "the settled product": "Co49 1.20 0.68 12.16; Co52 2.47 -1.44 11.98; Co53 3.66 0.72 11.98; Co57 -3.71 0.67 12.17; Co61 -1.19 0.71 12.05; Co62 -2.47 2.91 12.16; Hf65 -2.20 1.35 14.85; C66 -0.45 -0.42 14.73; C67 -0.10 0.67 13.83; C68 0.24 1.76 14.72; C69 0.07 1.37 16.05; C70 -0.37 0.02 16.06; H71 -0.78 -1.40 14.41; H72 2.52 -0.05 13.01; H73 0.56 2.75 14.40; H74 0.23 1.98 16.93; H75 -0.61 -0.57 16.93; C76 -4.77 -0.43 14.94; O77 -3.75 0.26 14.23; H78 -4.89 -1.44 14.53; H79 -5.72 0.10 14.83; H80 -4.50 -0.49 16.00; C81 -2.86 1.63 18.01; O82 -2.93 1.63 16.62; H83 -3.65 0.99 18.43; H84 -1.89 1.26 18.36; H85 -3.00 2.64 18.40; C86 -2.53 4.46 14.90; O87 -2.50 3.22 14.22; H88 -1.61 5.02 14.71; H89 -2.64 4.29 15.98; H90 -3.38 5.06 14.55"}, "notes_on_the_results": {"doubts": ["In the saddle the molecule comes within 3.0 Å of its periodic image, so the values are those of a crowded layer."]}}, {"sort": "scission of its Hf–OMe bond", "equation": "HfCp(OMe)₃ → Hf(C₅H₅)(OMe)₂* + OMe*", "reacting_bonds": {"where_the_path's_search_began": "with only the ligand brought to a Co atom bonded to nine Co", "bonds_to_break": ["Hf65–O82"], "pairs_that_the_search_drew_together": ["O82–Co49"]}, "outcome": "One saddle was found on the path. The product has a lower form, which a learned potential found and DFT relaxed, and the way to it wasn't calculated. The reaction energy is that form's.", "doubts": ["Some of these results are doubtful; see the notes after them."], "values": [{"quantity": "barrier, from the bound molecule to the highest saddle", "eV": {"r²SCAN+rVV10": 0.29, "optB88-vdW": 0.41, "rev-vdW-DF2": 0.37, "RPBE": 0.51}, "agreement": "The slab's 3 methods with dispersion span 0.12 eV, or 41% of r²SCAN+rVV10's value."}, {"quantity": "energy of the highest saddle, from the reactants apart", "eV": {"r²SCAN+rVV10": -1.79, "optB88-vdW": -1.33, "rev-vdW-DF2": -1.16, "RPBE": 1.33}}, {"quantity": "reaction energy with all the products on the surface, from the reactants apart", "eV": {"r²SCAN+rVV10": -2.04, "optB88-vdW": -1.68, "rev-vdW-DF2": -1.52, "RPBE": 0.9}}], "states": [{"state": "the saddle", "is": "a saddle", "energy_eV": -1.79, "lengths_Å": {"Hf65–O82": 3.01, "O82–Co49": 2.07}, "imaginary_wavenumber_per_cm": 125, "bonded_neighbours_Å": {"Co49": "O82 2.07, 9 Co at 2.43 to 2.52", "Hf65": "O77 1.99, O87 1.99, Co54 2.49, Co59 2.93, Co55 2.98, C69 2.51, C68 2.51, C70 2.53, C67 2.55, C66 2.56", "O82": "C81 1.42, Co50 1.98, Co49 2.07"}, "bader_charges_e": {"Co49": 0.19, "Hf65": 2.21, "O82": -1.19, "sum over the atoms from the gas": -0.36}, "moments_muB": {"cell": 114.82, "Co49": 1.88, "Hf65": -0.2, "O82": 0.1}, "work_function_eV": 3.42, "dipole_e_Å": 0.81, "other_bonds_since_the_reactants": "Co50–O82, Co54–Hf65, Co55–Hf65, Co55–O87, Co59–Hf65 and Co59–O77 formed"}, {"state": "the settled product", "bonded_neighbours_Å": {"Co49": "9 Co at 2.37 to 2.52", "Hf65": "O77 1.97, O87 1.98, Co54 2.51, Co59 2.88, Co55 2.94, C67 2.51, C68 2.51, C69 2.52, C66 2.52, C70 2.53", "O82": "C81 1.41, Co62 1.97, Co61 1.98, Co50 2.03"}, "bader_charges_e": {"Co49": -0.02, "Hf65": 2.18, "O82": -1.19}, "moments_muB": {"cell": 114.95, "Co49": 1.82, "Hf65": -0.21, "O82": 0.12}, "work_function_eV": 3.27, "dipole_e_Å": 0.88}], "notes_on_the_results": {"doubts": ["In the saddle the molecule comes within 2.6 Å of its periodic image, so the values are those of a crowded layer."]}}, {"sort": "scission of its Hf–C₅H₅ bond", "equation": "HfCp(OMe)₃ → Hf(OMe)₃* + C₅H₅*", "reacting_bonds": {"where_the_path's_search_began": "with the molecule's Hf brought to a Co atom bonded to nine Co, and its C to a Co atom bonded to nine Co", "bonds_to_break": ["Hf65–C66", "Hf65–C67", "Hf65–C68", "Hf65–C69", "Hf65–C70"], "pairs_that_the_search_drew_together": ["Hf65–Co61", "C67–Co49"]}, "outcome": "Two saddles were found on the path. The product has a lower form, which a learned potential found and DFT relaxed, and the way to it wasn't calculated. The reaction energy is that form's.", "doubts": ["Some of these results are doubtful; see the notes after them."], "values": [{"quantity": "barrier, from the bound molecule to the highest saddle", "eV": {"r²SCAN+rVV10": 0.63, "optB88-vdW": 0.57, "rev-vdW-DF2": 0.52, "RPBE": 0.84}, "agreement": "The slab's 3 methods with dispersion span 0.11 eV, or 17% of r²SCAN+rVV10's value."}, {"quantity": "energy of the highest saddle, from the reactants apart", "eV": {"r²SCAN+rVV10": -1.44, "optB88-vdW": -1.16, "rev-vdW-DF2": -1.01, "RPBE": 1.66}}, {"quantity": "reaction energy with all the products on the surface, from the reactants apart", "eV": {"r²SCAN+rVV10": -2.59, "optB88-vdW": -2.51, "rev-vdW-DF2": -2.45, "RPBE": 0.01}}], "notes": ["Where two minima follow each other on the path, the saddle between them wasn't located. They can differ in conformation or in bonding."], "states": [{"state": "saddle 2", "is": "a saddle", "energy_eV": -1.44, "lengths_Å": {"Hf65–C66": 3.09, "Hf65–C67": 3.94, "Hf65–C68": 3.89, "Hf65–C69": 3.05, "Hf65–C70": 2.41, "Hf65–Co61": 2.59, "C67–Co49": 2.36}, "imaginary_wavenumber_per_cm": 29, "bonded_neighbours_Å": {"Co49": "C68 2.35, C67 2.36, 9 Co at 2.44 to 2.51", "Co61": "9 Co at 2.28 to 2.51, Hf65 2.59", "Hf65": "O82 1.92, O77 2.05, O87 2.13, C70 2.41, Co61 2.59, Co57 2.79, Co60 2.88, Co62 3.00", "C66": "H71 1.08, C70 1.43, C67 1.44, Co64 2.36", "C67": "H72 1.13, C66 1.44, C68 1.45, Co52 2.20, Co49 2.36", "C68": "H73 1.08, C69 1.39, C67 1.45, Co49 2.35", "C69": "H74 1.08, C68 1.39, C70 1.42", "C70": "H75 1.09, C69 1.42, C66 1.43, Hf65 2.41"}, "bader_charges_e": {"Co49": 0.12, "Co61": -0.3, "Hf65": 2.3, "C66": -0.14, "C67": -0.25, "C68": -0.13, "C69": -0.05, "C70": -0.28, "sum over the atoms from the gas": -0.35}, "moments_muB": {"cell": 114.67, "Co49": 1.76, "Co61": 1.62, "Hf65": -0.17, "C66": -0.04, "C67": -0.01, "C68": -0.02, "C69": 0.03, "C70": 0.0}, "work_function_eV": 3.46, "dipole_e_Å": 0.79, "other_bonds_since_the_reactants": "Co52–C67, Co52–H72, Co57–Hf65, Co60–Hf65, Co60–O77, Co62–Hf65, Co62–O87 and Co64–C66 formed"}, {"state": "the settled product", "bonded_neighbours_Å": {"Co49": "9 Co at 2.39 to 2.49", "Co61": "9 Co at 2.38 to 2.49", "Hf65": "O77 1.92, O82 1.92, O87 1.92, Co57 2.54", "C66": "H71 1.08, C70 1.45, C67 1.45, Co63 2.05", "C67": "H72 1.08, C68 1.44, C66 1.45, Co52 2.19", "C68": "H73 1.08, C67 1.44, C69 1.45, Co52 2.20", "C69": "H74 1.08, C70 1.45, C68 1.45, Co64 2.04", "C70": "H75 1.09, C69 1.45, C66 1.45, Co64 2.36, Co63 2.36"}, "bader_charges_e": {"Co49": 0.04, "Co61": 0.0, "Hf65": 2.39, "C66": -0.16, "C67": -0.16, "C68": -0.16, "C69": -0.15, "C70": -0.19}, "moments_muB": {"cell": 114.16, "Co49": 1.84, "Co61": 1.84, "Hf65": -0.12, "C66": -0.04, "C67": -0.01, "C68": -0.01, "C69": -0.04, "C70": 0.0}, "work_function_eV": 3.67, "dipole_e_Å": 0.69}], "notes_on_the_results": {"doubts": ["Hf65–C70 parted between intermediate 2 and the path's end, where no saddle was located, so the saddles given are those of other parts of the step.", "In saddle 2 the molecule comes within 2.5 Å of its periodic image, so the values are those of a crowded layer.", "At saddle 2 none of the step's own bonds is clearly forming or breaking: each is either well beyond a bond's length or little changed by the unstable mode, in which O87 moves most. So it's either a very loose saddle or that of another motion on the way, such as a group's turning. Values that rest on it are this path's, and a better path may lie lower."]}}], "rates": {"about": "Rates are by transition-state theory, from each named method's energies on r²SCAN+rVV10's structures, with a value for each temperature. The spread is the range of the methods' logarithms. rev-vdW-DF2 and optB88-vdW are close kin, so their agreement shows little. Gases are ideal, with their translation, rigid rotation, symmetry number and spin. Calculated vibrations are r²SCAN+rVV10's harmonic ones, of the whole molecule and of the surface's light atoms that it engages. A small imaginary one counts as real, and any under 50 cm⁻¹ is raised to that. Estimated vibrations come from a rule of ours, which turns a gas's rigid motions into soft vibrations and is fitted to calculated ones, so their prefactors are only typical ones. On 919 calculated states, most of them outside that fit, it misses the free energy's thermal part by 12% on average (about 13-fold in a rate at 280 °C), and by far more with bulky ligands, so it's shifted to match a like calculated state where there is one. Every site is taken to cover 0.2 nm², to match the calculated one, to ignore its neighbours and to trap each molecule that strikes it while it's empty. Desorption follows from that by detailed balance. “At once” marks a constant over kT/h, about 10¹³ s⁻¹, where this theory fails and no spread is given. A reaction's rate is how fast an unreacted site is converted for good, if that were its only reaction. A product can fall back until its by-product leaves, or until a further step uses it up, which is assumed to take a second. Only the time that a site spends unreacted is counted, so a rate can exceed that step's. An H atom that splits off an arriving molecule on a metal is assumed not to return. The rate includes the wait for a molecule, so it can't exceed the collisions, and methods that all reach that limit may still differ on the barrier. Tunnelling, other conformers and a weakly bound molecule's free gliding are left out, so the spread isn't the whole error. These are single steps on an ideal face, and not rates of growth.", "celsius": [150, 250, 350, 450], "gas_pressure_Pa": 10, "log10_collisions_with_a_site_per_second": [4.1, 4.1, 4.1, 4.0], "the_whole_molecule": {"vibrations": "calculated", "entropy_of_adsorption_J_per_mol_K_at_250_C_and_1_bar": -255, "desorption": {"log10_prefactor_per_second_at_250_C": 21.2, "arrhenius_activation_energy_eV_at_250_C": {"r²SCAN+rVV10": 2.0, "rev-vdW-DF2": 1.45, "optB88-vdW": 1.65}, "log10_rate_constant_per_second": {"r²SCAN+rVV10": [-2.6, 2.0, 5.1, 7.2], "rev-vdW-DF2": [3.9, 7.3, 9.5, 11.1], "optB88-vdW": [1.5, 5.3, 7.8, 9.6], "spread": [6.5, 5.3, 4.4, 3.9]}}, "log10_share_of_sites_taken_if_it_did_not_react": {"r²SCAN+rVV10": [0.0, 0.0, -1.0, -3.2], "rev-vdW-DF2": [-0.2, -3.2, -5.4, -7.0], "optB88-vdW": [0.0, -1.2, -3.8, -5.6], "spread": [0.2, 3.2, 4.4, 3.8]}}, "reactions": [{"equation": "HfCp(OMe)₃ → C₈H₁₃HfO₃* + H*, by C–H scission", "note": "By r²SCAN+rVV10 at 150 °C its H could return within a second, so its rate holds only if that H is carried off.", "vibrations": "calculated", "over_its_transition_state_from_the_bound_molecule": {"log10_prefactor_per_second_at_250_C": 13.0, "arrhenius_activation_energy_eV_at_250_C": {"r²SCAN+rVV10": 0.6, "rev-vdW-DF2": 0.46, "optB88-vdW": 0.56}, "log10_rate_constant_per_second": {"r²SCAN+rVV10": [5.9, 7.3, 8.2, 8.9], "rev-vdW-DF2": [7.6, 8.6, 9.3, 9.9], "optB88-vdW": [6.4, 7.6, 8.5, 9.1], "spread": [1.7, 1.3, 1.1, 1.0]}}, "log10_reverse_rate_constant_per_second": {"r²SCAN+rVV10": [3.3, 5.1, 6.3, 7.1], "rev-vdW-DF2": [3.9, 5.5, 6.7, 7.5], "optB88-vdW": [4.3, 5.8, 6.9, 7.7], "spread": [1.0, 0.7, 0.6, 0.6]}, "log10_chance_that_a_colliding_molecule_reacts_before_it_leaves": {"r²SCAN+rVV10": [0.0, 0.0, 0.0, 0.0], "rev-vdW-DF2": [0.0, 0.0, -0.4, -1.2], "optB88-vdW": [0.0, 0.0, -0.1, -0.6], "spread": [0.0, 0.0, 0.4, 1.2]}, "log10_rate_per_site_per_second_if_it_were_the_only_reaction": {"r²SCAN+rVV10": [4.1, 4.1, 4.1, 4.0], "rev-vdW-DF2": [4.1, 4.1, 3.7, 2.8], "optB88-vdW": [4.1, 4.1, 4.0, 3.4], "spread": [0.0, 0.0, 0.4, 1.2]}}, {"equation": "HfCp(OMe)₃ → Hf(C₅H₅)(OMe)₂* + OMe*", "note": "By r²SCAN+rVV10 at 150 °C its product mostly falls back, so its rate rests on the assumed further step, and would be higher if that is quicker, as when its parts move apart on the metal or one of them desorbs.", "vibrations": "calculated", "over_its_transition_state_from_the_bound_molecule": {"log10_prefactor_per_second_at_250_C": 12.2, "log10_rate_constant_per_second": {"r²SCAN+rVV10": [8.8, 9.5, 9.9, 10.2], "rev-vdW-DF2": [7.9, 8.7, 9.3, 9.7], "optB88-vdW": [7.4, 8.3, 9.0, 9.4], "spread": [1.4, 1.2, 0.9, 0.8]}}, "log10_rate_per_site_per_second_if_it_were_the_only_reaction": {"r²SCAN+rVV10": [-0.7, -0.6, -1.6, -3.7], "rev-vdW-DF2": [-0.6, -3.5, -5.7, -7.3], "optB88-vdW": [-0.9, -2.0, -4.5, -6.2], "spread": [0.3, 2.9, 4.1, 3.6]}}, {"equation": "HfCp(OMe)₃ → Hf(OMe)₃* + C₅H₅*", "note": "By r²SCAN+rVV10 at 350 °C its product mostly falls back, so its rate rests on the assumed further step, and would be higher if that is quicker, as when its parts move apart on the metal or one of them desorbs.", "vibrations": "calculated and estimated", "over_its_transition_state_from_the_bound_molecule": {"log10_prefactor_per_second_at_250_C": 12.2, "log10_rate_constant_per_second": {"r²SCAN+rVV10": [4.7, 6.1, 7.1, 7.8], "rev-vdW-DF2": [6.1, 7.2, 8.0, 8.6], "optB88-vdW": [5.5, 6.8, 7.6, 8.3], "spread": [1.4, 1.1, 0.9, 0.8]}}, "log10_rate_per_site_per_second_if_it_were_the_only_reaction": {"r²SCAN+rVV10": [4.0, 4.0, 2.8, 0.1], "rev-vdW-DF2": [4.1, 3.8, 1.7, -0.9], "optB88-vdW": [4.1, 4.1, 2.2, -0.5], "spread": [0.1, 0.3, 1.1, 1.0]}}]}, "notes_on_the_results": {"doubts": ["The bound molecule comes within 2.7 Å of its periodic image, so its energy includes that contact."]}, "run_times": ["placing of the adsorbate's starts, by geometry alone: 5 s on 4 vCPUs (Intel Xeon).", "relaxations with a learned potential, and not DFT, 2 runs (90 atoms): 2 to 44 s each on one shared H100.", "anneals by molecular dynamics, and relaxations with a learned potential, and not DFT, 4 runs (90 atoms): 19 to 69 s each on one shared H100.", "search for poses with the learned potential PET-MAD-S 1.6.0 and D3 (90 atoms): 825 s on 16 vCPUs (Intel Xeon).", "search for poses with the learned potential PET-OMat-S 1.0.0 and D3 (90 atoms): 907 s on 16 vCPUs (Intel Xeon).", "r²SCAN+rVV10 relaxation in our DFT code, with the learned potential PET-OMat choosing the steps (64 atoms): 380 s on 16 vCPUs (AMD EPYC).", "r²SCAN+rVV10 single point in our DFT code, with a search for lower electronic states, 17 runs (64 to 90 atoms): 351 to 1,513 s each on 16 vCPUs (AMD EPYC, Intel Xeon).", "r²SCAN+rVV10 relaxation of a molecule in our DFT code, with the learned potential PET-MAD choosing the steps (26 atoms): 70 s on 16 vCPUs (AMD EPYC).", "r²SCAN+rVV10 single point of a molecule in our DFT code, with a search for lower electronic states (26 atoms): 55 s on 16 vCPUs (AMD EPYC).", "r²SCAN+rVV10 relaxation in our DFT code, with the learned potential PET-MAD choosing the steps, 10 runs (90 atoms): 838 to 2,829 s each on 16 vCPUs (AMD EPYC, Intel Xeon).", "search for the step's paths with the learned potential PET-MAD and D3(BJ), 3 runs (90 atoms): 2,386 to 3,408 s each on 32 vCPUs (Intel Xeon).", "r²SCAN+rVV10 search for saddles and their ends in our DFT code, with the learned potential PET-MAD choosing the steps, 3 runs (90 atoms): 4,493 to 28,583 s each on 32 vCPUs (Intel Xeon).", "rev-vdW-DF2 single point in our DFT code, with a search for lower electronic states, 5 runs (64 to 90 atoms): 185 to 539 s each on 16 vCPUs (AMD EPYC, Intel Xeon).", "optB88-vdW single point in our DFT code, with a search for lower electronic states, 5 runs (64 to 90 atoms): 155 to 380 s each on 16 vCPUs (AMD EPYC, Intel Xeon).", "RPBE single point in our DFT code, with a search for lower electronic states, 5 runs (64 to 90 atoms): 143 to 317 s each on 16 vCPUs (AMD EPYC, Intel Xeon).", "rev-vdW-DF2 single point of a molecule in our DFT code, with a search for lower electronic states (26 atoms): 46 s on 16 vCPUs (AMD EPYC).", "optB88-vdW single point of a molecule in our DFT code, with a search for lower electronic states (26 atoms): 306 s on 16 vCPUs (Intel Xeon).", "RPBE single point of a molecule in our DFT code, with a search for lower electronic states (26 atoms): 16 s on 16 vCPUs (AMD EPYC).", "rev-vdW-DF2 single points on 3 structures in our DFT code, with a search for lower electronic states, 2 runs (90 atoms): 651 to 761 s each on 16 vCPUs (AMD EPYC).", "optB88-vdW single points on 3 structures in our DFT code, with a search for lower electronic states, 2 runs (90 atoms): 637 to 828 s each on 16 vCPUs (AMD EPYC).", "RPBE single points on 3 structures in our DFT code, with a search for lower electronic states, 2 runs (90 atoms): 942 to 1,055 s each on 16 vCPUs (AMD EPYC, Intel Xeon).", "rev-vdW-DF2 single points on 4 structures in our DFT code, with a search for lower electronic states (90 atoms): 964 s on 16 vCPUs (Intel Xeon).", "optB88-vdW single points on 4 structures in our DFT code, with a search for lower electronic states (90 atoms): 971 s on 16 vCPUs (AMD EPYC).", "RPBE single points on 4 structures in our DFT code, with a search for lower electronic states (90 atoms): 1,067 s on 16 vCPUs (AMD EPYC).", "r²SCAN+rVV10 force constants by finite differences in our DFT code, 31 runs (26 to 90 atoms): 1,096 to 14,477 s each on 16 vCPUs (AMD EPYC, Intel Xeon)."]}